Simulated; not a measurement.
{"formula": "NH4V3O8", "space_group": "P2_1/m", "property": "band gap", "method": {"name": "HSE06, without phonons or spin–orbit coupling, but for the values that name the coupling", "program": "dft", "known_error": "In our tests on 25 oxides of early transition metals to which it gave 2 to 4 eV, HSE06 missed the measured gap, mostly an edge of absorption, by 0.4 eV on average, and was usually too wide."}, "notes": ["HSE06's band edges were sought on its k-mesh, at points where the ground state's bands lie at or near their edges, and where its own levels pointed to a narrower gap. So a place that symmetry doesn't fix is usually taken from those bands, and is only rough.", "Coordinates of k are in the reciprocal axes of the conventional cell."], "structure": {"cell": {"a": 4.939, "b": 8.388, "c": 7.86, "beta": 98.58}, "sites": [["N", "2e", 0.0881, 0.25, 0.4219], ["H", "2e", 0.167, 0.25, 0.5514], ["H", "2e", 0.2516, 0.25, 0.3561], ["H", "4f", 0.0332, 0.6522, 0.6105], ["V", "2e", 0.0671, 0.25, 0.9258], ["V", "4f", 0.4498, 0.5536, 0.1838], ["O", "2e", 0.3985, 0.25, 0.7455], ["O", "2e", 0.8722, 0.25, 0.0695], ["O", "4f", 0.1256, 0.5993, 0.2302], ["O", "4f", 0.3156, 0.0882, 0.9963], ["O", "4f", 0.4105, 0.5649, 0.6702]], "relaxed_in": "r²SCAN+rVV10", "starting_structure": "a measured one from the Crystallography Open Database"}, "values": {"band_gap_eV": 3.45, "gap_type": "indirect", "valence_top_at": "Γ", "conduction_bottom_at": "zone-boundary point k = (0.5, 0, −0.5)", "least_direct_gap_eV": 3.61, "least_direct_gap_at": "near k = (0.39, 0, −0.2)", "band_gap_with_spin_orbit_eV": 3.45}, "ground_state": {"method": "r²SCAN+rVV10", "program": "dft", "energy_above_hull_meV_per_atom": 24, "band_gap_eV": 2.29, "magnetic_order": "none"}, "notes_on_the_results": {"notes": ["Spin–orbit coupling doesn't change the gap in r²SCAN on this structure, and so is taken not to change HSE06's."]}, "run_times": {"this_property": ["HSE06 single point with band energies (32 atoms, 36 k-points, bands at 7 k-points): 53 s on 16 vCPUs (AMD EPYC).", "r²SCAN single point (32 atoms, 36 k-points): 17 s on 4 vCPUs (AMD EPYC).", "r²SCAN single point (32 atoms, 144 k-points): 17 s on 16 vCPUs (AMD EPYC).", "r²SCAN single point with band energies, 3 runs (32 atoms, 36 k-points): from 8 s (bands at 30 k-points) to 9 s (bands at 92 k-points) on 16 vCPUs (AMD EPYC), summing to 25 s.", "r²SCAN+SOC single point with band energies (32 atoms, 36 k-points, with a search for the band edges over many further k-points): 29 s on 16 vCPUs (AMD EPYC).", "Together these used 34 vCPU-minutes.", "Of these, the runs added for a study of the band edges with spin–orbit coupling (methods run: r²SCAN, r²SCAN+SOC) used 20 vCPU-minutes.", "A calculation may also rest on runs that weren't added for it."]}}